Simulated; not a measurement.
{"formula": "NbPS", "space_group": "Immm", "property": "surface energy and work function", "of": {"face": "(0 1 0)", "termination": "P, with Nb2S2 at 1.24 Å beneath it as cut"}, "method": {"name": "r²SCAN on a slab", "program": "dft", "known_error": "In our r²SCAN tests, work functions were 0.2 eV too low on average and up to 0.7 (37 faces of 16 crystals), and five elements' mean surface energies within 21% of measurement; compounds' are untested."}, "notes": ["The surface stress is rough: in our test on one face of a metal, it went from 0.8 to 1.9 N/m with the mesh and the thickness.", "The cut isn't flat, but goes round some atoms.", "The cut breaks 9.6 Nb–S (2.59 Å) and 4.8 P–P (2.24 Å) bonds per nm², for the two new faces together.", "The slab is bare and stoichiometric. A learned potential (PET-OMat) chose its cut and starting positions, from which r²SCAN relaxed it. A reconstruction may have been missed, and no other thickness was tried."], "structure": {"cell": {"a": 3.494, "b": 4.715, "c": 11.91}, "sites": [["Nb", "4i", 0, 0, 0.3774], ["P", "4g", 0, 0.2378, 0], ["S", "4j", 0.5, 0, 0.2136]], "relaxed_in": "r²SCAN", "starting_structure": "a measured one from the Crystallography Open Database", "slab": {"atoms": 30, "thickness_A": 11.8, "surface_cell": {"a": 3.49, "b": 11.91, "gamma": 90.0}}}, "values": {"surface_energy_J_per_m2": 0.58, "work_function_eV": 5.19, "tensile_surface_stress_averaged_over_directions_N_per_m": 3.0, "outer_atoms_move_out_from_slab_middle_A": {"P": -0.03}}, "ground_state": {"method": "r²SCAN", "program": "dft", "energy_above_hull_meV_per_atom": 42, "magnetic_order": "none"}, "run_times": {"this_property": ["The learned potential PET-OMat, first guess at the structure, which DFT may not use (6 atoms): 8 s on 4 vCPUs (Intel Xeon).", "The learned potential PET-OMat, screening and relaxations of candidate slabs, 3 runs (at most 112 atoms): from 24 s (1 face) to 2.3 min (13 faces) on 16 vCPUs, summing to 3.3 min.", "r²SCAN relaxation in a fixed cell, 3 runs (cell with vacuum, 6 steps): from 18 s (18 atoms, 88 k-points) to 38 s (24 atoms, 66 k-points) on 16 vCPUs (AMD EPYC), summing to 85 s.", "r²SCAN single point, 6 runs: from 15 s (18 atoms, 192 k-points, cell with vacuum) to 36 s (6 atoms, 2,160 k-points) on 16 vCPUs, summing to 2.4 min.", "Together these used 1.9 vCPU-hours.", "These runs were for 3 cuts of its faces together."]}}